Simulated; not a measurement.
{"formula": "CsB5O6(OH)4·2H2O", "space_group": "C2/c", "property": "relaxed structure and formation energy", "method": {"name": "r²SCAN+rVV10", "program": "dft", "known_error": "On layered crystals in our tests, it missed measured formation enthalpies by 0.08 eV per atom and volumes by 1.9% on average. Its competing phases and elements may have used any of our builds. Put on one zero, their energies agreed within 0.13 meV per atom in nine of ten, but about one magnetic run in fifty ended in another state."}, "notes": ["The hull is built from a list of measured and predicted phases of these elements, in the same method. Most of those were relaxed by a learned potential and then loosely by DFT, which in a few left the potential's cell as it was.", "The formation energy leaves out zero-point energy, which matters with so much hydrogen.", "A label such as H1 counts that element's sites, in the structure's order.", "The formation energy is relative to bcc Cs, H₂ molecules, α-rhombohedral B and O₂ molecules.", "Our list of phases has no other structure of this formula, so none was compared.", "The gap in r²SCAN+rVV10 is typically 20 to 30% too narrow, by our tests."], "structure": {"cell": {"a": 7.88, "b": 11.995, "c": 11.721, "beta": 93.92}, "sites": [["Cs", "4e", 0, 0.2203, 0.25], ["H", "8f", 0.1995, 0.0766, 0.5194], ["H", "8f", 0.1845, 0.516, 0.2477], ["H", "8f", 0.2235, 0.4426, 0.0686], ["H", "8f", 0.2044, 0.0946, 0.7438], ["B", "4e", 0, 0.7193, 0.25], ["B", "8f", 0.0697, 0.2138, 0.5569], ["B", "8f", 0.1282, 0.3633, 0.9309], ["O", "8f", 0.0362, 0.2932, 0.9963], ["O", "8f", 0.0904, 0.2083, 0.6731], ["O", "8f", 0.1227, 0.3535, 0.815], ["O", "8f", 0.1459, 0.1435, 0.4858], ["O", "8f", 0.2285, 0.4427, 0.9839], ["O", "8f", 0.2137, 0.4481, 0.2074]], "relaxed_in": "r²SCAN+rVV10", "before_relaxation": {"source": "a measured one from the Crystallography Open Database", "space_group": "C2/c", "cell": {"a": 8.16, "b": 12.14, "c": 11.86, "beta": 93}, "sites": [["Cs", "4e", 0, 0.2093, 0.25], ["H", "8f", 0.164, 0.087, 0.523], ["H", "8f", 0.198, 0.495, 0.238], ["H", "8f", 0.22, 0.433, 0.05], ["H", "8f", 0.23, 0.08, 0.75], ["B", "4e", 0, 0.7162, 0.25], ["B", "8f", 0.0662, 0.2141, 0.5597], ["B", "8f", 0.1219, 0.3634, 0.9295], ["O", "8f", 0.0348, 0.2922, 0.9942], ["O", "8f", 0.09, 0.2112, 0.6736], ["O", "8f", 0.1178, 0.355, 0.8151], ["O", "8f", 0.1383, 0.1434, 0.489], ["O", "8f", 0.217, 0.4429, 0.9812], ["O", "8f", 0.2248, 0.449, 0.2064]]}}, "values": {"formation_energy_eV_per_atom": -1.917, "energy_above_hull_meV_per_atom": 2, "cohesive_energy_eV_per_atom": 5.19, "band_gap_eV": 6.33, "gap_is_direct": true, "least_direct_gap_eV": 6.33, "density_g_per_cm3": 2.33, "volume_Å3_per_atom": 10.63, "magnetic_order": "none", "dimensions_of_bonding": 2, "is_polar": false, "nearest_neighbours_Å": {"H–O": 0.98, "B–O": 1.35, "Cs–O": 3.06}, "neighbours": {"Cs": "10 O at 3.06 to 3.40 Å [4 more O at 3.98 to 4.09 Å]", "H1 and H3": "1 O at 0.98 to 1.00 Å, facing 1 O at 1.64 to 1.71 Å (O–H···O 154 to 178°)", "H2 and H4": "1 O at 0.98 Å, facing 1 O at 1.80 to 1.83 Å (O–H···O 162 to 176°)", "B1": "4 O (2 at 1.47 and 2 at 1.48 Å)", "B2 and B3": "3 O at 1.35 to 1.39 Å", "O1, O2 and O3": "2 B at 1.36 to 1.48 Å (120 to 124° apart) and 1 Cs at 3.13 to 3.40 Å", "O4": "1 H at 0.98 Å, 1 B at 1.35 Å and 1 Cs at 3.06 Å", "O5": "1 H at 1.00 Å and 1 B at 1.36 Å", "O6": "2 H at 0.98 Å (109° apart) and 1 Cs at 3.27 Å"}, "shortest_distances_of_other_pairs_Å": {"Cs–B": 3.6}, "lowest_mixture_of_other_formulas": [{"formula": "Cs2B10O14(OH)4·H2O", "space_group": "P-1", "share_of_atoms": 0.502, "formation_energy_eV_per_atom": -2.264, "structure_is_by_analogy": true}, {"formula": "H3BO3", "space_group": "P3_2", "share_of_atoms": 0.317, "formation_energy_eV_per_atom": -1.633, "structure_is_from": "the Materials Project"}, {"formula": "CsB(OH)4·2H2O", "space_group": "C2", "share_of_atoms": 0.181, "formation_energy_eV_per_atom": -1.462, "structure_is_from": "our own calculations"}], "energy_above_that_mixture_meV_per_atom": 2}, "measured": ["Measured at an unlisted temperature: a = 8.160 Å, b = 12.140 Å, c = 11.860 Å and β = 93.00° (Penin et al., Journal of Alloys and Compounds 334, 97, 2002; COD 1531952). The relaxed volume is 5.8% smaller. In the measured cell, the relaxed fractional coordinates put every atom but H within 0.14 Å of its measured place, and every H within 0.33 Å. A measured place of H is often rough, above all where it was found with X-rays, which hardly see H and put it too near the atom that it is bonded to.", "Measured: volume 11.28 Å³/atom (diffraction)."], "notes_on_the_results": {"notes": ["DFT reaches this structure both by itself and after a learned potential has taken the relaxation's first steps. No distortion of lower symmetry was looked for, except any that an order of spins or orbitals brings, so the crystal may be unstable against one.", "Its volume ends 6% smaller than in the measured structure from which it began. The calculation leaves out thermal and zero-point expansion.", "Through its 4 O, B1 shares corners with 4 B (B–O–B 123 to 124°). Through their 3 O, B2 and B3 each share corners with 2 B (B–O–B 120 to 124°). That count leaves out Cs.", "The strongest bonds, judged by their lengths, form layers, and the shortest contact between those is H–O at 1.71 Å. Between atoms other than H it is O–O at 2.62 Å.", "The relaxed crystal is itself among the listed phases, one from the Materials Project, and the Materials Project or the COD lists a sample in its space group.", "No moments survive from a start with parallel spins.", "The band gap is direct, at Γ."]}, "run_times": {"relaxation_and_ground_state": ["The learned potential PET-MAD, first guess at the structure, which DFT may not use (52 atoms): 34 s on 4 vCPUs (AMD EPYC).", "r²SCAN+rVV10 single point, 2 runs (52 atoms, 18 k-points, spin-polarised): 13 s each on 16 vCPUs (AMD EPYC).", "r²SCAN+rVV10 relaxation, 4 runs (52 atoms): from 11 s (16 k-points, 4 steps) to 24 s (18 k-points, 11 steps) on 16 vCPUs, summing to 70 s.", "r²SCAN+rVV10 single point with band energies, 2 runs (52 atoms, 18 k-points): 10 s (bands at 5 k-points) and 19 s (bands at 55 k-points) on 16 vCPUs (AMD EPYC).", "Together these used 36 vCPU-minutes."]}}